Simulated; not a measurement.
{"formula": "K2CaP2O7", "space_group": "P2_1/c", "property": "Bader charges", "method": {"name": "r²SCAN, with Bader's analysis of the density", "program": "our DFT code", "known_error": "In our tests on over 100 crystals, our DFT code's and VASP's mean charges of an element differed by 0.01 e in the median, and by about 0.3 e at most, in perchlorates, where our DFT code's match a calculation with all the electrons."}, "notes": ["A Bader charge is not an oxidation state: in a salt it's usually smaller, and in an alloy it also counts how the atoms share the space.", "Our own script averages the atoms' charges, and gives any maximum of the density on a bond between two like atoms of a non-metal or metalloid to those atoms.", "The remaining notes are on the crystal's structure and ground state.", "The gap in r²SCAN is typically 20 to 30% too narrow, by our tests."], "values": {"mean_charges_e": {"K": 0.88, "Ca": 1.67, "P": 3.85, "O": -1.59}, "mean_basin_volumes_Å3": {"K": 19.5, "Ca": 11.8, "P": 2.9, "O": 16.9}}, "structure": {"cell": {"a": 9.807, "b": 5.681, "c": 14.211, "beta": 117.59}, "sites": [["K", "4e", 0.0092, 0.2358, 0.1353], ["K", "4e", 0.4656, 0.2308, 0.3208], ["Ca", "4e", 0.2685, 0.2379, 0.5194], ["P", "4e", 0.1714, 0.7445, 0.142], ["P", "4e", 0.322, 0.7196, 0.3744], ["O", "4e", -0.0008, 0.7379, 0.0691], ["O", "4e", 0.1806, 0.7051, 0.7583], ["O", "4e", 0.2503, 0.5454, 0.6222], ["O", "4e", 0.2506, 0.5109, 0.1483], ["O", "4e", 0.284, 0.0309, 0.8917], ["O", "4e", 0.3055, 0.6049, 0.9486], ["O", "4e", 0.4695, 0.7406, 0.3651]], "relaxed_in": "r²SCAN", "starting_structure": "a measured one from the Crystallography Open Database"}, "ground_state": {"method": "r²SCAN", "program": "our DFT code", "energy_above_hull_meV_per_atom": 0, "magnetic_order": "none"}, "run_times": {"this_property": ["Our DFT code, r²SCAN single point with Bader charges (48 atoms, 60 k-points): 39 s on 16 vCPUs (AMD EPYC)."]}}